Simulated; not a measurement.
{"formula": "V5WRu6", "space_group": "P2/m", "property": "orbital make-up of the electronic states", "method": {"name": "r²SCAN, with Löwdin's projections of the states", "program": "our DFT code", "known_error": "In our tests on 61 crystals, our DFT code and VASP agreed within 0.05 eV on a centre and 1 point on a share nine times in ten, but another choice of orbitals often changes a share by 10 to 60% of itself, and typically moves a centre by 0.1 eV, or by 0.3 for an early metal's d and 0.7 for a metal's p."}, "notes": ["Our DFT code projects the states on free atoms' orbitals, made orthogonal by Löwdin's method, and our own script averages over energy, so counts and shares are approximate.", "A shell's centre is the mean energy of the middle 80% of its filled states, over all its element's atoms, and its marks are the means around their 10% and 90% points. Its count includes its share of the bonds, so a formally empty shell has one too.", "Energies are from the Fermi level, and states are counted down to −12 eV, or −17 for V 3d and W 5d. A shell may have gaps between its marks, so its centre is a mean and needn't be a level. Weight in a distant band can pull a mark far out, and the centre too.", "Densities of states are of both spins, and are converged to about 5%, except beside narrow peaks and in dips. Those at the Fermi level are averaged over about 0.1 eV, so beside a steep edge they take in its tail.", "The rest of the states lies in shells that aren't named, such as most elements' outer s, or in no orbital, as between the atoms. Most metals' empty p shells aren't projected on, so their neighbours' counts and shares take in part of that weight.", "These states are calculated without spin–orbit coupling, which would split W 5d.", "The remaining notes are on the crystal's structure and ground state.", "r²SCAN can give a metal moments that are too large, or that the real one lacks, and can choose the wrong order."], "values": {"filled_shells": {"V 3d": {"electrons_per_atom": 3.8, "centre_eV": -2.43, "lower_mark_eV": -4.8, "upper_mark_eV": -0.4}, "W 5d": {"electrons_per_atom": 4.9, "centre_eV": -3.14, "lower_mark_eV": -5.2, "upper_mark_eV": -0.5}, "Ru 4d": {"electrons_per_atom": 7.3, "centre_eV": -3.17, "lower_mark_eV": -5.0, "upper_mark_eV": -1.1}}, "states_at_the_fermi_level_per_eV_per_atom": 0.72, "mean_states_per_eV_per_atom_in_ranges_from_the_fermi_level": {"−1.5 to 0 eV": 0.83, "−0.3 to 0 eV": 0.91, "0 to 0.3 eV": 0.89, "0 to 1.5 eV": 1.35}, "shares_at_the_fermi_level_percent": {"V 3d": 52, "Ru 4d": 30, "W 5d": 8, "the rest": 11}, "states_at_the_fermi_level_per_eV_per_atom_of_its_element": {"V 3d": 0.9, "W 5d": 0.67, "Ru 4d": 0.42}}, "structure": {"cell": {"a": 4.396, "b": 5.819, "c": 6.554, "beta": 102.17}, "sites": [["V", "1a", 0, 0, 0], ["V", "2m", 0.301, 0, 0.6758], ["V", "2n", 0.2942, 0.5, 0.6806], ["W", "1b", 0, 0.5, 0], ["Ru", "2j", 0.5, 0.2445, 0], ["Ru", "4o", 0.2114, 0.248, 0.3508]], "relaxed_in": "r²SCAN", "starting_structure": "a calculated one from the Alexandria database"}, "ground_state": {"method": "r²SCAN", "program": "our DFT code", "energy_above_hull_meV_per_atom": 80, "magnetic_order": "antiferromagnetic"}, "notes_on_the_results": {"notes": ["Within 1.5 eV of the Fermi level the density of states, per eV and atom and averaged over about 0.1 eV, is highest (1.94) at +1.30 eV. Within 1.5 eV of the Fermi level it is lowest (0.61) at −0.80 eV."]}, "run_times": {"this_property": ["Our DFT code, r²SCAN single point with density of states (24 atoms, 144 k-points, 900-point k-mesh for the density of states, spin-polarised): 3.5 min on 16 vCPUs (AMD EPYC)."]}}